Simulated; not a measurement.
{"formula": "MnTaO4", "space_group": "P2/c", "property": "relaxed structure and formation energy", "method": {"name": "r²SCAN+U (U = 1.7 eV on Mn)", "program": "dft", "known_error": "On oxides and halides with a U in our tests, it missed measured formation enthalpies by 0.03 eV per atom and volumes by 1% on average. Its competing phases and elements may have used any of our builds. Put on one zero, their energies agreed within 0.13 meV per atom in nine of ten, but about one magnetic run in fifty ended in another state."}, "notes": ["A learned potential took the relaxation's first steps, and DFT finished it. No distortion of lower symmetry was looked for, except any that an order of spins or orbitals brings, so the crystal may be unstable against one.", "The values with spin–orbit coupling rest on a further run, with no atom moved and the spins started along c. All the others leave it out.", "The hull is built from a list of measured and predicted phases of these elements, in the same method. Most of those were relaxed by a learned potential and then loosely by DFT, which in a few left the potential's cell as it was.", "The energies of the metals with a U, and of O₂, F₂ and Cl₂, each have a shift that is fitted to measured formation enthalpies.", "A label such as O1 counts that element's sites, in the structure's order.", "The formation energy is relative to Mn's fitted energy, bcc Ta and O₂'s fitted energy.", "The relaxed crystal is itself among the listed phases, one from the Materials Project.", "Its gap is called direct or indirect in the zone of the magnetic cell, which is twice as large as the crystal's primitive cell and folds its bands.", "In our tests on oxides, the gap in r²SCAN with a U missed measured ones by 0.5 eV on average, and was about as often too wide as too narrow.", "r²SCAN+U can choose the wrong magnetic order, or give one to a crystal that really has none."], "caution": "Some of these results are doubtful; see the notes after them.", "structure": {"cell": {"a": 4.653, "b": 5.695, "c": 4.977, "beta": 92.21}, "sites": [["Mn", "2e", 0, 0.1575, 0.25], ["Ta", "2f", 0.5, 0.6681, 0.25], ["O", "4g", 0.2277, 0.124, 0.5714], ["O", "4g", 0.2779, 0.3866, 0.072]], "relaxed_in": "r²SCAN+U (U = 1.7 eV on Mn)", "before_relaxation": {"source": "a calculated one from the Alexandria database", "space_group": "P2/c", "cell": {"a": 4.713, "b": 5.771, "c": 5.04, "beta": 92.24}, "sites": [["Mn", "2e", 0, 0.1593, 0.25], ["Ta", "2f", 0.5, 0.6674, 0.25], ["O", "4g", 0.229, 0.1248, 0.5736], ["O", "4g", 0.2793, 0.3871, 0.0714]]}}, "values": {"formation_energy_eV_per_atom": -2.705, "energy_above_hull_meV_per_atom": 8, "band_gap_eV": 0.93, "gap_is_direct": true, "least_direct_gap_eV": 0.93, "density_g_per_cm3": 7.56, "volume_Å3_per_atom": 10.98, "magnetic_order": "antiferromagnetic", "kind_of_order_is_decided_in_this_method": true, "net_moment_μB_per_formula_unit": 0.0, "formation_energy_with_spin_orbit_eV_per_atom": -2.703, "band_gap_with_spin_orbit_eV": 0.93, "dimensions_of_bonding": 3, "is_polar": false, "nearest_neighbours_Å": {"Mn–O": 1.89, "Ta–O": 1.93}, "neighbours": {"Mn": "6 O (2 at 1.89, 2 at 2.06 and 2 at 2.13 Å) [MnO₆ octahedron, uneven bonds, angles 81 to 101°]", "Ta": "6 O (2 at 1.93, 2 at 1.97 and 2 at 2.09 Å) [TaO₆ octahedron, angles 78 to 104°]", "O1": "2 Mn at 1.89 and 2.13 Å and 1 Ta at 1.93 Å", "O2": "2 Ta at 1.97 and 2.09 Å and 1 Mn at 2.06 Å"}, "shortest_distances_of_other_pairs_Å": {"Mn–Mn": 3.07, "Ta–Ta": 3.14, "Mn–Ta": 3.49}, "lowest_mixture_of_other_formulas": [{"formula": "MnTa2O6", "space_group": "Pbcn", "share_of_atoms": 0.75, "formation_energy_eV_per_atom": -3.002, "structure_is_from": "the Materials Project"}, {"formula": "MnO2", "space_group": "P4_2/mnm", "share_of_atoms": 0.25, "formation_energy_eV_per_atom": -1.836, "structure_is_from": "the Materials Project"}], "energy_above_that_mixture_meV_per_atom": 5}, "notes_on_the_results": {"notes": ["Through its 6 O, Mn shares edges with 2 Mn, and corners with 8 Ta. Through its 6 O, Ta shares edges with 2 Ta, and corners with 8 Mn.", "The crystal lies 8 meV per atom above another structure of this formula, one from the Materials Project in space group P-1. That structure has a formation energy of −2.714 eV per atom and 11.1 Å³ per atom, and is listed with 12 atoms in its primitive cell. On its own mesh of k-points, that structure's gap is 1.6 eV in r²SCAN+U (a full calculation may find another magnetic order, and a gap that differs by about 1 eV).", "Occupations of the d shells' natural orbitals, out of 1 for each spin, with U = 1.7 eV on Mn: Mn, majority 1.00, 0.99 × 2, 0.98, 0.43 and minority 0.23, 0.14, 0.08, 0.07, 0.05.", "The electrons with a U may settle in several states, and this is the lowest that a search found in this cell."]}, "run_times": {"relaxation_and_ground_state": ["The learned potential PET-OMat, first guess at the structure, which DFT may not use (12 atoms): 7 s on 4 vCPUs (AMD EPYC).", "r²SCAN+U single point, 10 runs (spin-polarised): from 8 s (24 atoms, 24 k-points, light settings) to 26 s (12 atoms, 144 k-points, light settings) on 4 vCPUs (AMD EPYC), summing to 2.5 min.", "r²SCAN+U single point, 14 runs (spin-polarised): from 9 s (24 atoms, 80 k-points, light settings) to 26 s (24 atoms, 150 k-points) on 16 vCPUs (AMD EPYC), summing to 3.0 min.", "r²SCAN+U search for the lowest filling of the orbitals, 2 runs (spin-polarised, light settings): 11 s (24 atoms, 12 k-points) and 14 s (12 atoms, 24 k-points) on 4 vCPUs (AMD EPYC).", "r²SCAN+U relaxation, 2 runs (spin-polarised): 16 s (12 atoms, 144 k-points, 8 steps) and 35 s (24 atoms, 72 k-points, 7 steps) on 16 vCPUs (AMD EPYC).", "r²SCAN+U single point with band energies, 3 runs (24 atoms, spin-polarised): from 14 s (48 k-points, bands at 12 k-points) to 46 s (150 k-points, bands at 156 k-points) on 16 vCPUs (AMD EPYC), summing to 81 s.", "r²SCAN+U+SOC single point with band energies (24 atoms, 48 k-points, bands at 12 k-points): 2.7 min on 16 vCPUs (AMD EPYC).", "Together these used 2.3 vCPU-hours."]}}